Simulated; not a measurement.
{"formula": "Hf2NiAl3", "space_group": "P6_3/mmc", "property": "relaxed structure and formation energy", "method": {"name": "r²SCAN", "program": "dft", "known_error": "On magnetic metals in our tests, it missed measured formation enthalpies by 0.08 eV per atom and volumes by 2% on average. Its competing phases and elements may have used any of our builds. Put on one zero, their energies agreed within 0.13 meV per atom in nine of ten, but about one magnetic run in fifty ended in another state."}, "notes": ["A learned potential took the relaxation's first steps, and DFT finished it. No distortion of lower symmetry was looked for, except any that an order of spins or orbitals brings, so the crystal may be unstable against one.", "The values with spin–orbit coupling rest on a further run, with no atom moved and the spins started along c. All the others leave it out.", "The hull is built from a list of measured and predicted phases of these elements, in the same method. Most of those were relaxed by a learned potential and then loosely by DFT, which in a few left the potential's cell as it was.", "In our tests the cohesive energies of 22 transition metals missed by 0.4 eV per atom on average, and a compound carries its elements' errors in proportion.", "The states at the Fermi level are averaged over about 0.1 eV.", "The formation energy is relative to hcp Hf, ferromagnetic fcc Ni and fcc Al."], "caution": "Some of these results are doubtful; see the notes after them.", "structure": {"cell": {"a": 5.227, "c": 8.161}, "sites": [["Hf", "4f", "1/3", "2/3", 0.0637], ["Ni", "2a", 0, 0, 0], ["Al", "6h", 0.8333, 0.6666, 0.25]], "relaxed_in": "r²SCAN", "before_relaxation": {"source": "a calculated one from the Alexandria database", "space_group": "P6_3/mmc", "cell": {"a": 5.258, "c": 8.182}, "sites": [["Hf", "4f", "1/3", "2/3", 0.0659], ["Ni", "2a", 0, 0, 0], ["Al", "6h", 0.8329, 0.6658, 0.25]]}}, "values": {"formation_energy_eV_per_atom": -0.581, "energy_above_hull_meV_per_atom": 18, "cohesive_energy_eV_per_atom": 5.27, "band_gap_eV": 0.0, "states_at_fermi_level_per_eV_per_atom": 0.67, "unenhanced_sommerfeld_coefficient_mJ_per_K2_per_mol_of_atoms": 1.57, "density_g_per_cm3": 8.54, "volume_Å3_per_atom": 16.09, "magnetic_order": "ferromagnetic", "kind_of_order_is_decided_in_this_method": false, "net_moment_μB_per_formula_unit": 1.33, "formation_energy_with_spin_orbit_eV_per_atom": -0.582, "band_gap_with_spin_orbit_eV": 0.0, "states_at_fermi_level_with_spin_orbit_per_eV_per_atom": 0.69, "dimensions_of_bonding": 3, "is_polar": false, "nearest_neighbours_Å": {"Ni–Al": 2.54, "Hf–Al": 2.97}, "neighbours": {"Hf": "9 Al (3 at 2.97 and 6 at 3.02 Å), 4 Hf (1 at 3.04 and 3 at 3.19 Å) and 3 Ni at 3.06 Å", "Ni": "6 Al at 2.54 Å and 6 Hf at 3.06 Å [icosahedron]", "Al": "2 Ni at 2.54 Å, 4 Al at 2.61 Å and 6 Hf (2 at 2.97 and 4 at 3.02 Å) [icosahedron]"}, "lowest_mixture_of_other_formulas": [{"formula": "Hf4NiAl7", "space_group": "Pm", "share_of_atoms": 0.667, "formation_energy_eV_per_atom": -0.561, "structure_is_from": "our own calculations"}, {"formula": "HfNiAl", "space_group": "P-62m", "share_of_atoms": 0.333, "formation_energy_eV_per_atom": -0.674, "structure_is_from": "the Materials Project"}], "energy_above_that_mixture_meV_per_atom": 18}, "notes_on_the_results": {"notes": ["Another structure of this formula, one from the Materials Project in space group R-3m, lies 7 meV per atom below the crystal. That structure has a formation energy of −0.587 eV per atom and 16.1 Å³ per atom, and is listed with 6 atoms in its primitive cell. On its own mesh of k-points, that structure's gap is zero in r²SCAN.", "The relaxed crystal is itself among the listed phases, one built by analogy with a form of Hf₂PdAl₃.", "The magnetic order is undecided, since the lowest states are too close to rank with confidence. DFT often gives a metal weak moments that the real one lacks, so this one's may not be real."]}, "run_times": {"relaxation_and_ground_state": ["The learned potential PET-OMat, first guess at the structure, which DFT may not use (12 atoms): 9 s on 4 vCPUs (AMD EPYC).", "r²SCAN single point, 7 runs (12 atoms): from 16 s (320 k-points, light settings) to 78 s (320 k-points, spin-polarised, light settings) on 4 vCPUs (Intel Xeon), summing to 5.5 min.", "r²SCAN single point, 16 runs (spin-polarised): from 9 s to 39 s (both of those: 12 atoms, 320 k-points, light settings) on 16 vCPUs, summing to 5.2 min.", "r²SCAN relaxation, 3 runs (12 atoms, 245 k-points, 5 steps): from 5 s to 19 s (spin-polarised) on 16 vCPUs, summing to 39 s.", "r²SCAN single point with band energies (12 atoms, 600 k-points, bands at 125 k-points, spin-polarised): 29 s on 16 vCPUs (Intel Xeon).", "r²SCAN single point with density of states (12 atoms, 144 k-points, 1,152-point k-mesh for the density of states, spin-polarised): 14 s on 16 vCPUs (Intel Xeon).", "r²SCAN+SOC single point with density of states (12 atoms, 144 k-points, 1,152-point k-mesh for the density of states): 38 s on 16 vCPUs (AMD EPYC).", "Together these used 2.3 vCPU-hours."]}}